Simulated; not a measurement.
{"formula": "BaZrO3", "space_group": "Pm-3m", "property": "point defect", "of": {"defect": "F on O's site"}, "method": {"name": "r²SCAN supercell at one k-point, searched from several starting structures in PBEsol, corrected for its size, and set against HSE06's band edges", "program": "VASP 6.6.1, with our DFT code for the band edges and the permittivity, and pydefect 0.10.1 for the correction", "known_error": "Twenty donors' levels were 0.15 eV from measured ones on average, but the seven deeper than 0.1 eV were 0.4 off and the worst 1.4; formation energies were 0.5 eV off for Schottky and Frenkel pairs, nearly all in halides, and a like calculation of neutral oxygen vacancies was 0.8 eV off."}, "notes": ["Charges from +1 to −1 were calculated, in a supercell of 60 atoms whose images lie 10.3 Å apart. There, at one mean-value k-point, away from Γ, VASP relaxed six defect structures with PBEsol, and then, with r²SCAN, the best at each charge that the defect held. A relaxation stops, often at its first step in the second functional, once it is predicted to gain under 4 meV more in the first or 8 meV in the second, and that gain is counted. One that runs out of steps may have up to 50 meV left. The size correction (after Kumagai and Oba) uses a static permittivity of 54.", "A DX centre isn't ruled out, since the search has missed that deep state of charge −1 in other such donors. Only the nearest neighbours are listed, so longer bonds may be left out. HSE06 often makes so wide a gap too narrow, by a few tenths of an eV or, in the widest, by over 2 eV, so levels may lie further from one edge or both than is given, and one just inside the true gap may be missed. The edges' error also passes into the formation energies of charged states, and of those with a shallow or localised carrier.", "The remaining notes are on the crystal's structure and ground state.", "The gap in r²SCAN is typically 20 to 30% too narrow, by our tests."], "values": {"host_band_gap_eV": 4.69, "stable_charges": [1, 0], "further_charges_may_be_stable": true, "transition_levels": [{"charges": "+1/0", "above_valence_band_eV": 4.69, "below_conduction_band_eV": 0.0, "kind": "shallow donor"}], "formation_energy_with_fermi_level_at_valence_band_top_eV": {"+1": -3.71, "0": 0.97}, "formation_energy_with_fermi_level_in_mid_gap_eV": -1.37, "growth_for_these_energies": {"favours_the_defect": "most", "chemical_potentials_from_elements_at_0_K_eV": {"F": -5.61, "O": -5.42}, "in_equilibrium_with": ["solid BaF₂ from the Materials Project", "solid ZrO (structure by analogy)"]}}, "structure": {"cell": {"a": 4.205}, "sites": [["Ba", "1a", 0, 0, 0], ["Zr", "1b", 0.5, 0.5, 0.5], ["O", "3c", 0, 0.5, 0.5]], "relaxed_in": "r²SCAN", "starting_structure": "a measured one from the Crystallography Open Database"}, "ground_state": {"method": "r²SCAN", "program": "our DFT code", "energy_above_hull_meV_per_atom": 0, "magnetic_order": "none"}, "notes_on_the_results": {"notes": ["Aligned by the mean electrostatic potential, HSE06's valence-band top lies 0.72 eV below r²SCAN's, and its conduction-band bottom 0.28 eV above r²SCAN's, whose gap is 3.68 eV with the supercell's settings. Unless it is said below, a deep level stays put while those edges move, so its depth changes by that edge's shift.", "The level (+1/0) is shallow: no deeper state of its electron was found by a search that began in PBEsol, and a hydrogen-like model with a calculated band mass of 0.69 free-electron masses binds it by under 0.01 eV.", "At a charge of +1, it has 2 Zr at 2.24 Å and 4 Ba at 3.01 Å, where O had 2 Zr at 2.10 Å and 4 Ba at 2.97 Å.", "F₂ and O₂ are taken as no richer than at 1000 K and 1 bar, and all else is at 0 K. With the Fermi level less than 3.71 eV above the valence-band top its energy is below zero, so it would form until it had pushed the Fermi level back."]}, "run_times": {"this_property": ["Our DFT code, r²SCAN single point (5 atoms, 128 k-points): 2 s on 4 vCPUs (AMD EPYC).", "Our DFT code, HSE06 single point with band energies (5 atoms, 5×5×5 k-mesh, bands at 1 k-point): 8 s on 16 vCPUs (AMD EPYC).", "Our DFT code, r²SCAN single point with band energies (5 atoms, 256 k-points, bands at 4 k-points): 4 s on 4 vCPUs (AMD EPYC).", "Our DFT code, r²SCAN DFPT Γ-point phonons, permittivity and Born charges with their ground state (5 atoms, 128 k-points, 128-point k-mesh for the density and further k-points of its own for the field's response): 17 s on 4 vCPUs (AMD EPYC).", "pydefect, finite-size charge corrections, 6 runs: 2 to 3 s each on 4 vCPUs (AMD EPYC), summing to 13 s.", "Its runs, timed or not, include those on the perfect crystal, and any on an element, but not those behind its hull of competing phases."]}}